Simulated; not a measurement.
{"formula": "LaCu2", "space_group": "P6/mmm", "property": "relaxed structure and ground state", "method": {"name": "PBE+D3", "program": "dft", "in_general": "The crystal is relaxed with density functional theory in a plane-wave PAW code, using PBE+D3, with spin. That is PBE, a GGA functional, with the D3(BJ) correction for dispersion forces. DFT starts from a learned potential's guess (PET-MAD or PET-OMat) where that lies near the starting structure, and from the starting structure too where the guess goes far. A few collinear magnetic orders are tried wherever a moment survives, and the relaxation keeps the starting symmetry unless such an order lowers it. All this is at 0 K, for perfectly ordered crystals, without zero-point energy, spin–orbit coupling or a Hubbard U."}, "structure": {"cell": {"a": 4.296, "c": 3.727}, "sites": [["La", "1a", 0, 0, 0], ["Cu", "2d", "1/3", "2/3", 0.5]], "relaxed_in": "PBE+D3", "starting_structure": "a measured one from the Crystallography Open Database", "before_relaxation": {"space_group": "P6/mmm", "cell": {"a": 4.345, "c": 3.819}, "sites": [["La", "1a", 0, 0, 0], ["Cu", "2d", "1/3", "2/3", 0.5]]}}, "values": {"volume_Å3_per_atom": 19.86, "density_g_per_cm3": 7.41, "formation_energy_eV_per_atom": -0.141, "band_gap_eV": 0.0, "magnetic_order": "none"}, "measured": ["Measured at an unlisted temperature: a = 4.345 Å and c = 3.819 Å (Cirafici and Palenzona, Journal of the Less-Common Metals 53, 199, 1977; COD 1524225). The relaxed volume is 4.6% smaller."], "notes_on_the_results": {"notes": ["Relaxed LaCu₂: space group P6/mmm, 3 atoms in the primitive cell, 19.86 Å³ per atom, 7.41 g/cm³", "Neighbours: La has 12 Cu at 3.10 Å and 2 La at 3.73 Å. Cu has 3 Cu at 2.48 Å and 6 La at 3.10 Å.", "Formation energy: −0.141 eV per atom, from double hcp La (space group P6_3/mmc) and fcc Cu (space group Fm-3m).", "Magnetism: no moments. No lower state came from starting with parallel or opposed spins.", "Band gap (PBE+D3): none, so it is a metal. The density of states at the Fermi level, averaged over about 0.1 eV, is 0.60 per eV per atom."]}, "run_times": {"this_calculation": ["PBE+D3 single point, 9 runs: from 2 s (3 atoms, 640 k-points, light settings) to 31 s (6 atoms, 320 k-points, spin-polarised, light settings) on 4 vCPUs (Intel Xeon), summing to 1.8 min.", "PBE+D3 relaxation, 2 runs (3 atoms, 5 steps): 20 s (810 k-points) and 40 s (4,608 k-points) on 4 vCPUs (Intel Xeon).", "PBE+D3 single point with band energies (3 atoms, 891 k-points, bands at 282 k-points): 13 s on 4 vCPUs (Intel Xeon).", "s-dftd3, D3 dispersion energies at several volumes (3 atoms): 2 s on 4 vCPUs (AMD EPYC).", "Together these used 12 vCPU-minutes."]}}